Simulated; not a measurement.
{"formula": "Ti2O(PO4)2·2H2O", "space_group": "P-1", "property": "large polarons", "method": {"name": "r²SCAN, by Fröhlich's model and Feynman's solution of it, from the band masses, the Born charges and the vibrations at Γ", "program": "dft", "known_error": "In our tests on six simple semiconductors and halides, the electrons' coupling lay within 20% of the value that follows from measurements in five (listed by Devreese, arXiv:cond-mat/0004497) and was half of it in CuCl (whose measured phonon we took from memory), and holes, edges of d or f bands and compounds of Pb, Bi or Po weren't tested."}, "notes": ["Masses are in electron masses, at the polar phonons' energy from each band edge, and α is the Fröhlich coupling. The model leaves out short-range forces, which can trap a carrier whatever its α.", "Here k is in the reciprocal vectors of the cell that is given.", "The remaining notes are on the crystal's structure and ground state.", "In a wide-gap oxide of Ti, V, Nb, Ta, Mo or W, the gap in r²SCAN is typically 0 to 15% below the measured edge of absorption, by our tests."], "caution": "Some of these results are doubtful; see the notes after them.", "structure": {"cell": {"a": 5.166, "b": 8.725, "c": 9.787, "alpha": 73.41, "beta": 85.64, "gamma": 85.23}, "sites": [["Ti", "2i", 0.0541, 0.3721, 0.3058], ["Ti", "2i", 0.2658, 0.7629, 0.1608], ["H", "2i", 0.1462, 0.852, 0.4621], ["H", "2i", 0.2323, 0.6611, 0.9019], ["H", "2i", 0.4174, 0.5481, 0.8246], ["H", "2i", 0.3731, 0.7898, 0.5605], ["P", "2i", 0.2197, 0.172, 0.068], ["P", "2i", 0.2489, 0.3172, 0.6206], ["O", "2i", 0.0414, 0.7777, 1.0017], ["O", "2i", 0.031, 0.2176, 0.7083], ["O", "2i", 0.2031, 0.225, 0.206], ["O", "2i", 0.1883, 0.8224, 0.5616], ["O", "2i", 0.1912, 0.4952, 0.611], ["O", "2i", 0.2416, 0.5354, 0.2131], ["O", "2i", 0.2446, 0.6012, 0.8308], ["O", "2i", 0.2685, 0.2954, 0.4686], ["O", "2i", 0.2763, 0.9918, 0.1049], ["O", "2i", 0.4388, 0.2583, 0.9686], ["O", "2i", 0.4901, 0.7442, 0.3151]], "relaxed_in": "r²SCAN", "starting_structure": "a measured one from the Crystallography Open Database"}, "values": {"electron_frohlich_coupling": 8.11, "electron_polaron_binding_meV": null, "electron_polaron_mass_m_e": null, "hole_frohlich_coupling": 5.1, "hole_polaron_binding_meV": 483, "hole_polaron_mass_m_e": null, "mean_longitudinal_polar_phonon_meV": 88}, "ground_state": {"method": "r²SCAN", "program": "dft", "energy_above_hull_meV_per_atom": 0, "magnetic_order": "none"}, "notes_on_the_results": {"notes": ["ε∞ is 3.37 and ε₀ is 11.6, and 1/ε∞ − 1/ε₀, as a mean over directions, is 0.210. The longitudinal polar modes that screen most lie between 47 and 149 meV. One mean stands for them only roughly.", "Electrons, at the zone-boundary point k = (0, 0.5, 0): the conductivity mass is 7.1, and α uses ⟨√m⟩² = 8.8. Summed over the polar modes, α is 8.11, and with a mean phonon of 88 meV the length √(ħ/2mω) is 2.2 Å. The polaron is bound by 867 meV, and its mass is 570. With the band's anisotropy, the coupling is taken to add to the polaron's mass as α = 9.41 would in a round band. By direction and band, the masses run from about 3.2 to 26 or more, so one mass stands for them only roughly. The polaron's binding and mass count as no value, since so strongly coupled a carrier may well trap itself and hop, which a large polaron's model doesn't describe.", "Holes, at the zone-boundary point k = (0, 0.5, 0): the conductivity mass is 3.1, and α uses ⟨√m⟩² = 3.5. Summed over the polar modes, α is 5.10, and with a mean phonon of 88 meV the length √(ħ/2mω) is 3.5 Å. The polaron is bound by 483 meV, and its mass is 17. With the band's anisotropy, the coupling is taken to add to the polaron's mass as α = 5.69 would in a round band. By direction and band, the masses run from about 1.8 to 9.7 or more, so one mass stands for them only roughly. The polaron's mass counts as no value, since at so strong a coupling it rises steeply with any error in α, and the carrier may trap itself."]}, "run_times": {"this_property": ["r²SCAN DFPT Γ-point phonons, permittivity and Born charges with their ground state (38 atoms, 24 k-points, further k-points of its own for the field's response): 2.0 min on 16 vCPUs (Intel Xeon).", "r²SCAN single point with band energies (38 atoms, 24 k-points, bands at 189 k-points): 32 s on 16 vCPUs (Intel Xeon).", "Together these used 40 vCPU-minutes."]}}